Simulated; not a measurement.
{"material": "amorphous Ca₀.₉Mg₀.₁O₁ on 4H-SiC", "family": "amorphous insulators on GaN and silicon carbide", "design": {"channel": "4H-SiC", "host": "Ca", "guest": "Mg", "share": 0.1, "nitrogen": 0}, "what": "one cell of amorphous Ca₀.₉Mg₀.₁O₁", "formula": "Ca51Mg6O57", "method": "Quenched from the melt with the learned potential PET-MAD, which also gave the vibrations, and relaxed with its cell in r²SCAN (our DFT code). The gap with vibrations is from one snapshot, so its difference from the gap at rest is noisy. A gap is at Γ. It passes over one filled level for every 20 anions, and up to as many empty ones that are spread over fewer than ten atoms. Our DFT code is version 0.2.0, and VASP is version 6.6.1, in our patched build r10. PET-MAD gives forces in two ways, as the gradient of its energy and by a quicker direct prediction, which needn't agree with it. This cell was quenched with the gradient, and the glasses in the method's own check against measurements with the direct forces. The optical permittivity is from r²SCAN in VASP.", "check_against_measurements": {"summary": "Barriers for holes were compared with 18 photoemission values from three groups, mostly of simple oxides on GaN. A change of insulator within one group's values was 0.63 eV off, against 1.03 eV for predicting no change, but among the metal oxides alone it was hardly better than predicting no change. Barriers for electrons failed the same check (1.6 eV off, no better than no change), and oxynitrides, the interface's own dipole and the other properties are unchecked.", "properties": {"barrier for holes": {"bar": "missed, with an error in a change of 0.63 eV, where 0.5 was allowed and predicting no change gives 1.03", "least_change_taken_as_resolved": "0.65 eV"}}, "failed": {"barrier for electrons": "an error in a change of 1.63 eV, against a bar of 0.50 and 1.60 for predicting no change"}}, "known_limit": "Against 12 measured cases on GaN and SiC, ten of this method's conduction edges were within about 0.8 eV, as often high as low. MgO's was about 3 eV too low, and that of an oxide of Al and Ti 1.5 eV too high. So a change in the barrier for electrons between insulators was no better than predicting none.", "caveats": ["By our own rule, a cell is partly crystallised if its cations' strongest Bragg peak is over half a perfect crystal's. Glassy ones have 0.15 to 0.4 of it, and some lie between.", "The hybrid's gaps of these glasses can miss those of real films by about 2 eV either way. Silica's is 9.9 eV against a measured 8.9 (Afanas'ev and Stesmans, 2000), and MgO's barriers on GaN are 2.3 eV for holes and 0.1 for electrons, against a measured 1.2 and 2.8 (Supardan and colleagues, 2019)."], "quench_ps": 13.8, "partly_crystallised": false, "density_g_cm3": 2.929, "optical_permittivity_zz": 3.31, "gap_ev": {"r2scan": 3.433, "hse06": 4.358, "dielectric_dependent_pbe0": 5.538, "dielectric_dependent_pbe0_with_vibrations": 5.416}, "cations": {"Ca": {"anions_around": 5.098, "median_bond_angstrom": 2.342}, "Mg": {"anions_around": 4.0, "median_bond_angstrom": 1.976}}, "largest_force_left_ev_angstrom": 0.038, "structure_from_learned_potential": {"lattice_angstrom": [[12.035, 0.0, 0.0], [0.0, 12.035, 0.0], [0.0, 0.0, 12.035]], "sites_fractional": [["O", 0.9398, 0.1944, 0.3736], ["O", 0.6173, 0.8388, 0.0599], ["Ca", 0.7507, 0.3721, 0.4191], ["Ca", 0.821, 0.4769, 0.9342], ["Ca", 0.4958, 0.4953, 0.6481], ["O", 0.5601, 0.8393, 0.7741], ["O", 0.5072, 0.3337, 0.7408], ["Ca", 0.8862, 0.8994, 0.5976], ["Ca", 0.9667, 0.906, 0.8295], ["O", 0.0843, 0.3869, 0.1711], ["Ca", 0.7551, 0.9884, 0.1038], ["O", 0.262, 0.0252, 0.4108], ["Ca", 0.2015, 0.016, 0.6003], ["Ca", 0.0673, 0.1779, 0.7547], ["Ca", 0.2238, 0.8419, 0.7874], ["Ca", 0.5042, 0.9981, 0.0355], ["Ca", 0.2789, 0.8096, 0.0876], ["O", 0.1, 0.1673, 0.5688], ["Ca", 0.6814, 0.2272, 0.0925], ["O", 0.1575, 0.6667, 0.1233], ["O", 0.6087, 0.6355, 0.6044], ["O", 0.4921, 0.1192, 0.1826], ["Ca", 0.3479, 0.2277, 0.7722], ["Ca", 0.9196, 0.2879, 0.2205], ["O", 0.1904, 0.336, 0.7791], ["O", 0.8725, 0.7217, 0.5084], ["Mg", 0.491, 0.5309, 0.3726], ["Ca", 0.9901, 0.5466, 0.4415], ["O", 0.8227, 0.5516, 0.7701], ["Ca", 0.7816, 0.3905, 0.6902], ["O", 0.7026, 0.5778, 0.0328], ["O", 0.3074, 0.508, 0.6259], ["Ca", 0.0699, 0.0682, 0.3958], ["O", 0.369, 0.8967, 0.94], ["Mg", 0.767, 0.1158, 0.6497], ["Ca", 0.5305, 0.7336, 0.2006], ["Ca", 0.55, 0.2507, 0.5765], ["O", 0.5479, 0.122, 0.4335], ["O", 0.4602, 0.9271, 0.5214], ["O", 0.1386, 0.6783, 0.3864], ["O", 0.7229, 0.9565, 0.2834], ["O", 0.3626, 0.1956, 0.5856], ["Mg", 0.5983, 0.0018, 0.5572], ["Ca", 0.2933, 0.5341, 0.1408], ["Ca", 0.3237, 0.8253, 0.4064], ["O", 0.7543, 0.0006, 0.533], ["Ca", 0.2986, 0.0443, 0.2283], ["O", 0.4223, 0.6515, 0.0783], ["O", 0.7139, 0.2687, 0.2715], ["Ca", 0.7011, 0.4843, 0.1952], ["Ca", 0.0379, 0.4663, 0.7762], ["Ca", 0.8406, 0.828, 0.349], ["Ca", 0.7675, 0.1149, 0.3832], ["O", 0.3532, 0.4437, 0.3065], ["Ca", 0.9682, 0.2922, 0.5291], ["O", 0.0514, 0.6104, 0.6372], ["Ca", 0.4042, 0.2599, 0.0708], ["O", 0.067, 0.9061, 0.6708], ["Mg", 0.8932, 0.6522, 0.6627], ["Ca", 0.7181, 0.9381, 0.8371], ["Ca", 0.0765, 0.7905, 0.2515], ["O", 0.8604, 0.0547, 0.7653], ["Ca", 0.526, 0.2783, 0.301], ["O", 0.1201, 0.4045, 0.4528], ["O", 0.9409, 0.3117, 0.7381], ["O", 0.7385, 0.3109, 0.9218], ["O", 0.2652, 0.7778, 0.6048], ["O", 0.6049, 0.0891, 0.6994], ["O", 0.2138, 0.6493, 0.8269], ["O", 0.8687, 0.4667, 0.2819], ["Ca", 0.7855, 0.7443, 0.0595], ["O", 0.6234, 0.6037, 0.3061], ["Ca", 0.2363, 0.0426, 0.9485], ["Ca", 0.0869, 0.6806, 0.9545], ["Ca", 0.5968, 0.2105, 0.8501], ["Ca", 0.5457, 0.9856, 0.3047], ["O", 0.8319, 0.7934, 0.7467], ["O", 0.8672, 0.1437, 0.1007], ["Ca", 0.1994, 0.3264, 0.2925], ["Ca", 0.9976, 0.549, 0.1608], ["O", 0.3218, 0.4131, 0.9989], ["Ca", 0.2275, 0.3296, 0.5848], ["O", 0.7543, 0.2487, 0.5609], ["Ca", 0.0147, 0.0048, 0.065], ["O", 0.5551, 0.366, 0.1241], ["O", 0.2448, 0.2029, 0.1468], ["O", 0.8647, 0.9025, 0.9867], ["Ca", 0.1464, 0.3155, 0.0129], ["Ca", 0.5276, 0.5019, 0.9952], ["O", 0.4139, 0.6653, 0.4253], ["Ca", 0.8717, 0.1787, 0.9128], ["O", 0.6611, 0.0743, 0.9656], ["O", 0.0009, 0.5127, 0.9636], ["Ca", 0.6733, 0.6753, 0.767], ["O", 0.2673, 0.0417, 0.7664], ["O", 0.9991, 0.9031, 0.4073], ["Ca", 0.4512, 0.9906, 0.7773], ["O", 0.4045, 0.8765, 0.2341], ["Ca", 0.4869, 0.75, 0.9262], ["Mg", 0.3967, 0.0787, 0.4834], ["Mg", 0.2107, 0.6327, 0.6668], ["O", 0.9064, 0.731, 0.2008], ["Ca", 0.7224, 0.612, 0.4706], ["Ca", 0.2623, 0.5524, 0.4386], ["Ca", 0.4643, 0.7531, 0.5987], ["O", 0.0691, 0.1406, 0.9398], ["O", 0.5638, 0.4077, 0.4598], ["O", 0.425, 0.1411, 0.9209], ["Ca", 0.3188, 0.4949, 0.8326], ["O", 0.4973, 0.5844, 0.8265], ["O", 0.1584, 0.9429, 0.1687], ["O", 0.1187, 0.8739, 0.9376], ["O", 0.8475, 0.4753, 0.5365], ["Ca", 0.0787, 0.7763, 0.5306]]}, "structure_after_r2scan": {"lattice_angstrom": [[12.033, -0.366, -0.045], [-0.366, 11.99, 0.257], [-0.045, 0.257, 12.205]], "sites_fractional": [["O", 0.927, 0.1823, 0.3938], ["O", 0.6319, 0.8608, 0.0259], ["Ca", 0.7446, 0.3733, 0.4176], ["Ca", 0.8257, 0.4965, 0.9174], ["Ca", 0.5048, 0.4962, 0.6563], ["O", 0.5564, 0.8524, 0.7543], ["O", 0.4902, 0.3288, 0.7417], ["Ca", 0.8671, 0.8783, 0.6499], ["Ca", 0.9583, 0.9388, 0.8912], ["O", 0.1148, 0.406, 0.1825], ["Ca", 0.7696, 0.018, 0.1244], ["O", 0.267, 0.0182, 0.4123], ["Ca", 0.2151, 0.0441, 0.5878], ["Ca", 0.0649, 0.1735, 0.7526], ["Ca", 0.1761, 0.8411, 0.7311], ["Ca", 0.5053, 0.0041, 0.0522], ["Ca", 0.2984, 0.7957, 0.1005], ["O", 0.1047, 0.1809, 0.5729], ["Ca", 0.7054, 0.2651, 0.0816], ["O", 0.1596, 0.6602, 0.1075], ["O", 0.6011, 0.6561, 0.6095], ["O", 0.461, 0.1166, 0.1915], ["Ca", 0.3394, 0.2114, 0.7723], ["Ca", 0.9182, 0.2878, 0.2441], ["O", 0.2006, 0.3313, 0.7656], ["O", 0.8659, 0.731, 0.519], ["Mg", 0.4941, 0.5213, 0.3832], ["Ca", 0.0027, 0.5365, 0.416], ["O", 0.8138, 0.5609, 0.7474], ["Ca", 0.7855, 0.3807, 0.695], ["O", 0.7164, 0.5859, 0.0247], ["O", 0.3256, 0.5171, 0.6009], ["Ca", 0.0314, 0.047, 0.4447], ["O", 0.38, 0.8879, 0.9531], ["Mg", 0.762, 0.1139, 0.6631], ["Ca", 0.5178, 0.7273, 0.2354], ["Ca", 0.5494, 0.2468, 0.5821], ["O", 0.5471, 0.1465, 0.4235], ["O", 0.4746, 0.9254, 0.5102], ["O", 0.1396, 0.6851, 0.3595], ["O", 0.7115, 0.9574, 0.2928], ["O", 0.3615, 0.1795, 0.5863], ["Mg", 0.5965, 0.954, 0.6178], ["Ca", 0.2883, 0.5208, 0.1405], ["Ca", 0.3065, 0.8236, 0.3976], ["O", 0.7487, 0.9873, 0.5657], ["Ca", 0.2876, 0.0392, 0.2301], ["O", 0.4317, 0.6495, 0.0913], ["O", 0.7192, 0.263, 0.2703], ["Ca", 0.7577, 0.5601, 0.2035], ["Ca", 0.0633, 0.4589, 0.7729], ["Ca", 0.831, 0.824, 0.3407], ["Ca", 0.7455, 0.1123, 0.4098], ["O", 0.3636, 0.4325, 0.3121], ["Ca", 0.97, 0.2961, 0.5338], ["O", 0.0596, 0.5984, 0.6064], ["Ca", 0.3844, 0.2463, 0.0639], ["O", 0.0506, 0.9228, 0.6109], ["Mg", 0.9025, 0.6034, 0.621], ["Ca", 0.6949, 0.9585, 0.8605], ["Ca", 0.0558, 0.7997, 0.2063], ["O", 0.8582, 0.0622, 0.7819], ["Ca", 0.5298, 0.2702, 0.2768], ["O", 0.126, 0.4031, 0.4469], ["O", 0.9484, 0.3111, 0.7338], ["O", 0.7464, 0.3285, 0.8898], ["O", 0.2574, 0.7706, 0.5804], ["O", 0.6019, 0.0904, 0.7203], ["O", 0.2056, 0.609, 0.8009], ["O", 0.8871, 0.4617, 0.2849], ["Ca", 0.7919, 0.769, 0.0314], ["O", 0.6318, 0.6021, 0.318], ["Ca", 0.2195, 0.9944, 0.9449], ["Ca", 0.1069, 0.6634, 0.9345], ["Ca", 0.5868, 0.2219, 0.8613], ["Ca", 0.5361, 0.9868, 0.323], ["O", 0.811, 0.817, 0.8352], ["O", 0.8901, 0.189, 0.0958], ["Ca", 0.2035, 0.3117, 0.3033], ["Ca", 0.0114, 0.5424, 0.1477], ["O", 0.3062, 0.4061, 0.0016], ["Ca", 0.2418, 0.3334, 0.5786], ["O", 0.7529, 0.2457, 0.5655], ["Ca", 0.0399, 0.0678, 0.1114], ["O", 0.5458, 0.3432, 0.095], ["O", 0.2046, 0.1911, 0.1568], ["O", 0.9065, 0.9282, 0.0643], ["Ca", 0.1314, 0.3207, 0.0248], ["Ca", 0.5371, 0.51, 0.0127], ["O", 0.4191, 0.6693, 0.398], ["Ca", 0.8754, 0.1989, 0.9076], ["O", 0.6704, 0.1028, 0.9878], ["O", 0.0086, 0.4886, 0.9583], ["Ca", 0.6728, 0.684, 0.772], ["O", 0.2567, 0.0191, 0.7612], ["O", 0.9995, 0.8983, 0.3493], ["Ca", 0.4346, 0.9848, 0.797], ["O", 0.4065, 0.875, 0.2364], ["Ca", 0.4946, 0.7521, 0.9327], ["Mg", 0.4099, 0.0742, 0.4812], ["Mg", 0.216, 0.6208, 0.6436], ["O", 0.8827, 0.7042, 0.1969], ["Ca", 0.7089, 0.6075, 0.4881], ["Ca", 0.2623, 0.5557, 0.4183], ["Ca", 0.4503, 0.7458, 0.5813], ["O", 0.0671, 0.1201, 0.9331], ["O", 0.5798, 0.4285, 0.4913], ["O", 0.4178, 0.1314, 0.9236], ["Ca", 0.3305, 0.4798, 0.8318], ["O", 0.5047, 0.5835, 0.839], ["O", 0.1771, 0.9344, 0.1251], ["O", 0.1061, 0.8427, 0.8919], ["O", 0.8534, 0.4765, 0.5294], ["Ca", 0.0614, 0.7781, 0.4945]]}, "run_times": ["r²SCAN and HSE06 on the channel's crystal in our DFT code (8 atoms): 8 s on 16 vCPUs (Intel Xeon).", "melt and quench of the insulator on the channel with PET-MAD, 10 runs (286 atoms): 1,322 to 2,205 s each on 16 vCPUs (AMD EPYC).", "r²SCAN relaxation of the stack in our DFT code, 10 runs (382 atoms): 250 to 1,157 s each on 16 vCPUs (AMD EPYC, Intel Xeon).", "melt, quench and vibrations of the glass with PET-MAD, on its energy's gradient, 6 runs (114 atoms): 2,410 to 3,316 s each on 4 vCPUs (AMD EPYC).", "r²SCAN relaxation of the glass in our DFT code, 6 runs (114 atoms): 103 to 361 s each on 16 vCPUs (AMD EPYC, Intel Xeon).", "levels of the glass in our DFT code, once with HSE06 and twice with dielectric-dependent PBE0, 6 runs (114 atoms): 290 to 635 s each on 16 vCPUs (AMD EPYC, Intel Xeon)."]}